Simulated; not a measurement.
{"formula": "LaFeO2(O2)", "space_group": "P-1", "property": "refractive index and optical absorption", "method": {"name": "r²SCAN+U by independent particles, moved to HSE06's gap, without excitons, local fields, phonons or spin–orbit coupling", "program": "dft", "known_error": "We have no test on magnets, and in our tests on 54 other crystals with direct gaps over 1.2 eV, it missed the refractive index measured below the gap by 3% on average."}, "notes": ["In a magnet one shift for all transitions is crude, and those within an ion's own shell, which colour many such crystals, are missing. r²SCAN+U misplaces the f levels of La, so the transitions from or to them are unreliable.", "Local fields, which are strong in an O–O pair, would lower the index most along its bond, and can halve the birefringence.", "The onsets share the error of HSE06's gap. In our tests on 44 magnetic insulators of 3d metals, HSE06 missed the measured gap, mostly an edge of absorption, by 0.7 eV on average, and was usually too wide.", "The remaining notes are on the crystal's structure and ground state.", "In our tests on oxides, the gap in r²SCAN with a U missed measured ones by 0.5 eV on average, and was about as often too wide as too narrow.", "r²SCAN+U can choose the wrong magnetic order, or give one to a crystal that really has none."], "caution": "The crystal's structure or ground state is in some doubt; see the notes after the results.", "structure": {"cell": {"a": 3.875, "b": 4.012, "c": 5.809, "alpha": 73.46, "beta": 76.09, "gamma": 65.32}, "sites": [["La", "1a", 0, 0, 0], ["Fe", "1h", 0.5, 0.5, 0.5], ["O", "2i", 0.0115, 0.1627, 0.5276], ["O", "2i", 0.3793, 0.3915, 0.8301]], "relaxed_in": "r²SCAN+U (U = 2.5 eV on Fe)", "starting_structure": "a calculated one from the Alexandria database"}, "values": {"refractive_index_at_long_wavelengths": 2.09, "electronic_permittivity": 4.39, "refractive_index_at_589_nm": 2.17, "refractive_index_at_589_nm_by_polarisation": {"at 29° from b": 2.01, "nearly perpendicular to the ab plane": 2.21, "at 53° from a": 2.28}, "birefringence_at_long_wavelengths": 0.216, "birefringence_at_589_nm": 0.274, "abbe_number": 19, "onset_of_direct_absorption_at_1_per_μm_eV": 3.72, "onset_above_band_gap_eV": 0.28, "onset_of_direct_absorption_at_10_per_μm_eV": 3.92, "direct_absorption_at_589_nm_per_μm": 0, "efficiency_of_an_ideal_solar_cell_0.5_μm_thick_by_direct_absorption_percent": 0.5}, "ground_state": {"method": "r²SCAN+U", "program": "dft", "energy_above_hull_meV_per_atom": 234, "magnetic_order": "antiferromagnetic"}, "notes_on_the_results": {"notes": ["Every transition is moved up by 1.39 eV, which makes the least direct gap 3.65 eV, as in HSE06. The band gap in HSE06 is 3.44 eV, and without phonons nothing is absorbed between the two.", "The transition across r²SCAN+U's least direct gap is weak: its Kane energy 2|p|²/m is 0.01 eV, as a mean over polarisations. No transition at that point up to 3.0 eV higher has a mean Kane energy of 1 eV.", "Some polarisation reaches 1 per μm at 3.69 eV, and at 3.86 eV all of them do, a spread of 0.17 eV. The first polarisation lies at 49° from a and the last at 31° from a, 65° apart.", "Up to 11 eV, the mean ε₂, smoothed, has 5 peaks, of which the lowest in energy and the most prominent are 3.0 at 4.3 eV, 4.1 at 5.9 eV, 3.4 at 8.3 eV and 4.4 at 10.0 eV.", "The remaining notes are on the crystal's structure and ground state.", "Started from a learned potential's guess instead, DFT relaxes the crystal into another form, with space group C2/m and 12.84 Å³ per atom, which is 32 meV per atom lower, and which the energy above the hull doesn't count."]}, "run_times": {"this_property": ["HSE06 single point with band energies (12 atoms, 50 k-points, bands at 8 k-points, spin-polarised): 36 s on 16 vCPUs (AMD EPYC).", "r²SCAN+U single point with independent-particle optics, 2 runs (12 atoms, 270 k-points, spin-polarised): 57 s (1 k-point for the optics, 52 empty bands) and 14 min (69 empty bands) on 16 vCPUs (AMD EPYC).", "Together these used 4.0 vCPU-hours."]}}